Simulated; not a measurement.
{"property": "capture of carriers at a defect's level", "host": "zinc-blende GaAs", "formula": "GaAs", "space_group": "F-43m", "defect": "Mg on a site of Ga next to Si on a site of As", "symbol": "Mg_Ga–Si_As", "level": "(-1/-2)", "series": ["Capture at the levels of Mg_Ga–Si_As in zinc-blende GaAs", "Capture at the (-1/-2) level of Mg_Ga in zinc-blende GaAs, alone and with a neighbouring defect", "Capture at the (-1/-2) level of Si_As in zinc-blende GaAs, alone and with a neighbouring defect"], "method": "Every value is calculated by DFT, and not measured, in our plane-wave PAW DFT code. Each is under its method's name: the screened hybrid HSE06; DD-r²SCAN, which is r²SCAN with a share of 1/ε∞ = 0.086 of unscreened exact exchange; the middle-range hybrid HISS; or plain r²SCAN, whose gap is too narrow. The cell has 216 sites, on r²SCAN's lattice, with one mean-value k-point and smooth cutoffs centred on 300 eV (HSE06 and HISS) and 360 eV (DD-r²SCAN and r²SCAN). The defect's runs and the band edges take large frozen cores for As. Each charge's start came from a search of many sites, shapes and spins in r²SCAN and HSE06, on an earlier build. HSE06 relaxed those starts. To find two states that a downhill path joins, one charge's structure is then given the other charge and relaxed. Each method relaxed both states at those spins, and followed each along the line through the minima, with closed shells kept unpolarised. Lower electronic states were searched for at both minima's structures, and not at the other points. The points take a looser SCF tolerance than the default, which moved a test's energy by under 0.2 meV. Where the carrier leaves its orbital on the defect, the difference of the two curves is extended as a straight line. Levels have Kumagai and Oba's correction (Phys. Rev. B 89, 195205), and count from that method's own band edges. The ions beyond the cell are added, as a second vibration that a point charge displaces, to the relaxation energies, Huang–Rhys factors, light, barriers and cross-sections. Cross-sections follow Alkauskas, Yan and Van de Walle (Phys. Rev. B 90, 075202), on each method's anharmonic curves. All take HSE06's electron–phonon coupling with the bands within 26 meV of the edge, uncorrected for the cell's charge, and a point charge's Sommerfeld factor at HSE06's harmonic mean mass. That analysis is by our own code. There is no spin–orbit coupling, dispersion term, vibrational entropy or narrowing of the gap by vibrations.", "lab_check": {"result": "This kind missed most of the marks that were set before it was compared with measurements. Only its levels passed. The figures are HSE06's, mostly for Si, Ge and GaN, and no gate oxide or silicon nitride was checked.", "levels": "Passed in HSE06 and DD-r²SCAN, and missed in the other two. 55 of 57 were found, and missed by 0.13 eV on average (10% of the gap), and by up to 0.67. DD-r²SCAN's missed by 0.13, HISS's by 0.18 and r²SCAN's by 0.28. Differences within a host missed by 0.14 eV, which is 90% of their mean size, though those over 0.2 eV had the right sign in 93% of pairs. The only three in oxides (Ga₂O₃ and ZnO) were all about 0.4 eV too shallow (34 to 71% of their depth). HSE06's gaps of GaN and AlN are 8% too narrow, and the other hybrids' 5 to 16% too wide. Oxides' gaps may be further off.", "relaxation_energies": "Missed. 20 were too large by 0.17 eV on average (53% of the measured mean), as an offset and not a factor, and the other hybrids' were larger still. In GaN about 0.07 eV of that comes from how the measured ones are defined. Changes within a host were good to 28%, and those over 0.1 eV had the right sign in 96% of pairs. Ten phonon energies were 37% too low, largely as they leave out the ions beyond the cell.", "light": "Missed. All 16 energies were too low, by 0.45 eV on average (17%; DD-r²SCAN's missed by 12% and HISS's by 11%) and by up to 1.3 in ZnO, though changes over 0.2 eV within a host all had the right sign. Ten widths in GaN were within 11% on average, but their order was unreliable.", "cross_sections": "Missed badly. 30 of 44 got a value. The 16 that release under three times their relaxation energy were off by a median factor of 10, and by up to 10⁵. The other 14 were off by a median factor of about 6,000, and by up to 10¹⁰ or more, nearly all too low, as were all 7 at attractive centres.", "barriers": "Missed. The cross-sections' own had a value for only 11, which missed by 0.02 eV on average, or as much as their size. Of the 16 classical barriers on the curves, 8 were under 0.1 eV, and the rest were 0.12 to 2.3 eV. So a high barrier or a small cross-section here doesn't show that the real capture is slow."}, "known_error": "A random sample, of 69 levels of 25 defects, was repeated in HSE06 in a cell about twice as large, at one k-point. In gaps over 2 eV the levels moved by 0.3% of the gap on average, the relaxation energies by 1.5% of their mean and the barriers by 5% of theirs. In narrower gaps those were 1.3%, 7% and 27%, the last mostly in a few cases. Cross-sections typically moved under twofold, but at worst by over 10⁵ (in Ge). By the later, fuller set of those repeats, about one in nine distances between the minima, and one in seven Huang–Rhys factors, moved by 10% or more. Searching 26 crossings in all coordinates changed their barriers by about 20% of their mean, and lowered 5 by over 0.1 eV. In a small cell, VASP's HSE06 repeated 172 sums of the two relaxation energies to 0.3% of their mean in the wider gaps, and to 0.5% in the narrower. In one more it ended in another electronic state, and was 55% higher. A barrier that rests on an extended curve is rough. Searching 61 defects again, with three times the random moves, found a lower state at 7 of their 183 stable charges (4%).", "definitions": "Q is the mass-weighted distance along the straight line from the higher charge's minimum (x = 0) to the lower's (x = 1). A charge's relaxation energy is its energy at the other's structure above its own minimum. Its phonon energy is from the cell's curvature along Q about that minimum, and its Huang–Rhys factor counts the phonons in its relaxation. A barrier on the curves is the least classical energy at which the two states meet, with the carrier at its band's edge. Tunnelling or a crossing off the line can make a real activation energy far lower, and a repulsive centre's field adds to it. Marcus's is (released − λ)²/4λ, for the mean relaxation energy λ, where the two are within twofold. A capture is inverted if it releases more than the final charge's relaxation energy. Light's energies are vertical ones, between the level and that band's edge. They're given where they lie in the gap and both charges keep the carrier on the defect, and don't show that it glows. A width is at half height, for a Gaussian. It takes one vibration along the line for all those in the cell, and so is narrower than they would give wherever soft and stiff ones both take part. A cross-section is for direct capture by many phonons alone, into one final structure, and is the coefficient over √(3kT/m), with the density-of-states mass. It leaves out capture through excited or hydrogen-like states, other vibrations, Auger capture and light, so a real one can be far larger. The carrier is taken to be in its band, though many oxides trap holes by themselves. A host's atom between the sites, with an empty site beside it, has sometimes just swung aside by about 1 Å, with its bonds whole. A small v is a vacancy.", "notes_with_values_in_HSE06_unless_they_name_another_method": ["Some of these results are doubtful; see the notes after them."], "band_gap_eV": {"HSE06": 1.35, "DD-r²SCAN": 1.35, "HISS": 1.72, "r²SCAN": 0.96}, "level_above_valence_band_eV": {"HSE06": 0.81, "DD-r²SCAN": 0.84, "HISS": 1.02, "r²SCAN": 0.64}, "distance_between_the_minima_u½Å": {"HSE06": 2.53, "DD-r²SCAN": 2.45, "HISS": 2.39, "r²SCAN": 2.39}, "longest_move_of_an_atom_Å": {"HSE06": 0.21, "DD-r²SCAN": 0.2, "HISS": 0.2, "r²SCAN": 0.2}, "part_of_each_relaxation_energy_from_ions_beyond_the_cell_eV": 0.01, "states": [{"charge": -1, "net_spin_μB": 1, "structure_in_HSE06": "One Si lies on a 4-fold site of As, with 3 Ga at 2.37 to 2.38 Å and 1 Mg at 2.68 Å. One Mg lies on a 4-fold site of Ga, with 3 As at 2.53 to 2.54 Å and 1 Si at 2.68 Å. Those two atoms are 2.68 Å apart.", "relaxation_energy_eV": {"HSE06": 0.25, "DD-r²SCAN": 0.24, "HISS": 0.3, "r²SCAN": 0.2}, "phonon_energy_meV": {"HSE06": 18, "DD-r²SCAN": 18, "HISS": 20, "r²SCAN": 17}, "Huang_Rhys_factor": {"HSE06": 14.0, "DD-r²SCAN": 13.0, "HISS": 14.0, "r²SCAN": 11.0}}, {"charge": -2, "net_spin_μB": 0, "structure_in_HSE06": "One Si lies on a 4-fold site of As, with 3 Ga at 2.35 Å and 1 Mg at 2.50 Å. One Mg lies on a 4-fold site of Ga, with 1 Si at 2.50 Å and 3 As at 2.54 Å. Those two atoms are 2.50 Å apart.", "relaxation_energy_eV": {"HSE06": 0.27, "DD-r²SCAN": 0.27, "HISS": 0.32, "r²SCAN": 0.24}, "phonon_energy_meV": {"HSE06": 19, "DD-r²SCAN": 20, "HISS": 22, "r²SCAN": 19}, "Huang_Rhys_factor": {"HSE06": 14.0, "DD-r²SCAN": 13.0, "HISS": 14.0, "r²SCAN": 12.0}}], "electron_capture": {"reaction": "Mg_Ga–Si_As(-1) + e⁻ → Mg_Ga–Si_As(-2)", "centre": "repulsive", "energy_released_eV": {"HSE06": 0.53, "DD-r²SCAN": 0.51, "HISS": 0.7, "r²SCAN": 0.32}, "barrier_on_the_curves_eV": {"HSE06": 0.07, "DD-r²SCAN": 0.06, "HISS": 0.13, "r²SCAN": 0.01}, "Marcus's_barrier_eV": {"HSE06": 0.07, "DD-r²SCAN": 0.06, "HISS": 0.13, "r²SCAN": 0.01}, "emitted_light_eV": {"HSE06": 0.26, "DD-r²SCAN": 0.24, "HISS": 0.38, "r²SCAN": 0.08}, "its_width_at_0_K_eV": {"HSE06": 0.17, "DD-r²SCAN": 0.17, "HISS": 0.19}, "absorbed_light_that_frees_the_carrier_eV": {"HSE06": 0.78, "DD-r²SCAN": 0.75, "HISS": 1.0, "r²SCAN": 0.51}, "direct_multiphonon_cross_section_at_300_K_cm²": {"HSE06": 2e-18, "DD-r²SCAN": 2.9e-18, "HISS": 2.7e-19, "r²SCAN": 1e-17}, "its_range_among_the_hybrids_in_decades": 1.0, "in_HSE06": {"coupling_eV_per_u½Å": 0.0014, "coupling_taken_at": "Mg_Ga–Si_As(-2)", "Sommerfeld_factor_at_300_K": 0.24, "coefficient_at_300_K_cm³_per_s": 9.5e-11, "cross_section_cm²": {"150 K": 4e-19, "450 K": 3.8e-18}, "its_activation_energy_near_300_K_eV": 0.05}}, "hole_capture": {"reaction": "Mg_Ga–Si_As(-2) + h⁺ → Mg_Ga–Si_As(-1)", "centre": "attractive", "energy_released_eV": {"HSE06": 0.81, "DD-r²SCAN": 0.84, "HISS": 1.02, "r²SCAN": 0.64}, "barrier_rests_on_an_extended_curve_in": "HSE06, DD-r²SCAN, HISS and r²SCAN", "barrier_on_the_curves_eV": {"HSE06": 0.45, "DD-r²SCAN": 0.54, "HISS": 0.84, "r²SCAN": 0.39}, "Marcus's_barrier_eV": {"HSE06": 0.3, "DD-r²SCAN": 0.33, "HISS": 0.41, "r²SCAN": 0.21}, "emitted_light_eV": {"HSE06": 0.57, "DD-r²SCAN": 0.6, "HISS": 0.72, "r²SCAN": 0.44}, "its_width_at_0_K_eV": {"HSE06": 0.15, "DD-r²SCAN": 0.15, "HISS": 0.18, "r²SCAN": 0.13}, "absorbed_light_that_frees_the_carrier_eV": {"HSE06": 1.09, "DD-r²SCAN": 1.11, "HISS": 1.33, "r²SCAN": 0.88}, "doubts_on_the_cross_section": "In HSE06 the capture releases over three times its relaxation energy, where one vibration gives far too little, and other routes usually take over. An attractive centre often captures much faster through its hydrogen-like states.", "direct_multiphonon_cross_section_at_300_K_cm²": {"HSE06": 2e-18, "DD-r²SCAN": 3.1e-19, "HISS": 2.1e-21, "r²SCAN": 1.5e-17}, "its_range_among_the_hybrids_in_decades": 3.0, "in_HSE06": {"coupling_eV_per_u½Å": 0.022, "coupling_taken_at": "Mg_Ga–Si_As(-1)", "Sommerfeld_factor_at_300_K": 8.7, "coefficient_at_300_K_cm³_per_s": 3.1e-11, "cross_section_cm²": {"150 K": 2.1e-20, "450 K": 3.1e-17}, "its_activation_energy_near_300_K_eV": 0.18}}, "agreement_between_methods": {"the_level_lies": {"in the gap's upper half": "HSE06, DD-r²SCAN, HISS and r²SCAN"}, "the_lower_barrier_on_the_curves_is": {"the electron's": "HSE06, DD-r²SCAN, HISS and r²SCAN"}, "the_electron's_capture_is": {"inverted": "HSE06, DD-r²SCAN, HISS and r²SCAN"}, "the_hole's_capture_is": {"inverted": "HSE06, DD-r²SCAN, HISS and r²SCAN"}, "range_of_λ_among_the_hybrids_as_percent_of_its_mean": 19}, "atoms_in_HSE06": {"orbital_that_takes_the_carrier": "By Löwdin's projections at x = 0.5 and one k-point, which can make like atoms differ, it has 49% on Si1 (mostly p), and 7% on the half of the atoms that is furthest from the defect.", "bonds_and_near_distances_that_change_most_Å_from_-1_to_-2": ["Si1–Mg1 2.681 → 2.496", "Ga3–Si1 2.375 → 2.345", "Ga2–Si1 2.375 → 2.345", "Ga3–As4 2.458 → 2.486", "Ga2–As5 2.457 → 2.484", "Ga3–As6 2.457 → 2.484"], "columns": "atom | place at x = 0, in Å from the defect's middle | move to x = 1, in Å | moments at x = 0 and 1, in μB | Bader charges likewise", "nearest_atoms": ["Si1 | 0.77 0.77 0.77 | -0.12 -0.12 -0.12 | 0.43 0.00 | -0.56 -0.62", "Mg1 | -0.77 -0.77 -0.77 | -0.01 -0.02 -0.01 | 0.12 0.00 | 1.54 1.55", "Ga1 | 2.03 -0.80 2.03 | -0.03 0.10 -0.03 | 0.03 0.00 | 0.65 0.59", "Ga2 | 2.03 2.02 -0.81 | -0.02 -0.02 0.10 | 0.03 0.00 | 0.65 0.59", "Ga3 | -0.81 2.02 2.03 | 0.10 -0.02 -0.02 | 0.03 0.00 | 0.65 0.59", "As1 | -2.23 0.70 -2.23 | -0.02 -0.03 -0.02 | 0.02 0.00 | -1.07 -1.05", "As2 | -2.23 -2.23 0.70 | -0.03 -0.03 -0.03 | 0.03 0.00 | -1.06 -1.05", "As3 | 0.70 -2.23 -2.23 | -0.03 -0.03 -0.03 | 0.03 0.00 | -1.06 -1.05", "As4 | -2.22 3.47 0.63 | 0.03 -0.02 0.01 | 0.00 0.00 | -0.82 -0.82", "As5 | 3.48 0.63 -2.23 | -0.02 0.01 0.03 | 0.00 0.00 | -0.82 -0.82", "As6 | -2.23 0.63 3.48 | 0.03 0.01 -0.02 | 0.00 0.00 | -0.82 -0.82"]}, "curves_in_HSE06": {"columns": "x | Q in u½Å | the cell's energy in eV above its own minimum, of Mg_Ga–Si_As(-1) | of Mg_Ga–Si_As(-2). Brackets mark a point that the curve leaves out, as one charge's electrons are changing their state there or before it, and a dash one that wasn't obtained.", "points": ["-3.45 | -8.74 | 2.585 | (3.615)", "-2.47 | -6.25 | 1.380 | (2.424)", "-1.59 | -4.03 | 0.592 | 1.487", "-0.77 | -1.94 | 0.140 | 0.749", "0.00 | 0.00 | 0.000 | 0.256", "0.25 | 0.63 | 0.015 | 0.147", "0.50 | 1.26 | 0.058 | 0.067", "0.75 | 1.90 | 0.131 | 0.017", "1.00 | 2.53 | 0.231 | 0.000", "1.72 | 4.36 | (0.655) | 0.155", "2.40 | 6.07 | (1.202) | 0.629", "3.03 | 7.67 | – | 1.432", "3.65 | 9.23 | – | 2.636"]}, "host_crystal": {"primitive_cell_Å": ["2.8340 -2.8341 0.0000", "-2.8340 0.0000 -2.8340", "2.8340 2.8341 0.0000"], "supercell_matrix": [[3, 6, 3], [3, 0, 3], [3, 0, -3]], "nearest_image_Å": 17, "means_over_directions_in_r²SCAN": {"optical_permittivity": 11.67, "static_permittivity": 13.6, "mean_longitudinal_optical_phonon_meV": 36}, "masses_of_one_band_and_valley_in_HSE06": {"electron": {"density_of_states": 0.061, "harmonic_mean": 0.061}, "hole": {"density_of_states": 0.58, "harmonic_mean": 0.13}}}, "notes_on_the_results": {"notes_with_values_in_HSE06_unless_they_name_another_method": ["In the search for starts this pair at -1 and -2 lay above its separated parts at every Fermi level, so there it isn't bound, and would last only while they can't move.", "In this host bonds that should be equal can come out slightly unequal. "]}, "run_times": ["HSE06 relaxation and search for lower electronic states in our DFT code, 3 runs (216 atoms): 31 to 39 s each on one H100.", "HSE06 in our DFT code: both charges' relaxations, the points of both curves, and the searches for lower electronic states (216 atoms): 237 s on one H100.", "HSE06 relaxation of the perfect supercell, and band edges in the primitive cell, in our DFT code (216 atoms): 13 s on one H200.", "HSE06 electron–phonon couplings with the band edges in our DFT code (216 atoms): 176 s on one H100.", "DD-r²SCAN in our DFT code: both charges' relaxations, the points of both curves, and the searches for lower electronic states (216 atoms): 339 s on one H100.", "DD-r²SCAN relaxation of the perfect supercell, and band edges in the primitive cell, in our DFT code (216 atoms): 17 s on one H100.", "HISS in our DFT code: both charges' relaxations, the points of both curves, and the searches for lower electronic states (216 atoms): 298 s on one H100.", "HISS relaxation of the perfect supercell, and band edges in the primitive cell, in our DFT code (216 atoms): 24 s on one H100.", "r²SCAN in our DFT code: both charges' relaxations, the points of both curves, and the searches for lower electronic states (216 atoms): 1,786 s on 32 vCPUs (AMD EPYC 9755).", "r²SCAN relaxation of the perfect supercell, and band edges in the primitive cell, in our DFT code (216 atoms): 34 s on 32 vCPUs (AMD EPYC)."]}